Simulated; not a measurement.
{"property": "XPS core-level shifts at a defect", "host": "rhombohedral LaAlO₃", "formula": "LaAlO3", "space_group": "R-3c", "defect": "N on a site of O next to a vacancy of O", "symbol": "N_O–v_O(+3)", "charge": 3, "series": ["Core-level shifts of N in rhombohedral LaAlO₃", "Core-level shifts of the host's atoms around a guest on a site of O next to a vacancy of O in rhombohedral LaAlO₃"], "method": "Every value is calculated by DFT, and not measured, in the plane-wave PAW program VASP 6.6.1. The cell has 160 sites, on a lattice from r²SCAN in our DFT code, with one mean-value k-point, a cutoff of 410 eV and the PAW files Al_GW, La, N and O. The start is the lowest state of this charge in an earlier search of many sites, shapes and spins, in r²SCAN and HSE06. Its relaxation is in the meta-GGA r²SCAN, as a closed shell. That state's bonds, charges and core levels are used to choose at most three atoms, within 5.5 Å of the defect. On that structure, r²SCAN, the screened hybrid HSE06 and the GGA PBEsol give each one's binding energy as the difference of two total energies (ΔSCF), without and with a whole core hole. Its electron leaves the cell, the valence electrons relax, and the atoms and the other core electrons are held. The hole has no spin, and there is no spin–orbit coupling. Such an energy holds a constant of the PAW file, so only its shift is given, from a reference in the same supercell. Our own code aligns each cell with the perfect one by its far atoms' core levels, and takes out the potential of a charged defect's images, as Kumagai and Oba's point charges (Phys. Rev. B 89, 195205) in the crystal's calculated static permittivity. Bader charges are from critic2, with the smooth valence density summed in the whole density's basins, so they can differ from all-electron ones. The warm-ups start from neutral atoms' density, which in a charged cell draws a harmless warning from VASP's mixer (BRMIX).", "definitions": "A positive shift is to a higher binding energy. It's that between two peaks of one sample, with one Fermi level, in the limit of few defects. A defect that moves the Fermi level also moves all the peaks together, which isn't counted. A charged defect's own potential is counted, with no screening by free carriers or by a nearby defect of the other sign. The initial-state part is from the Kohn–Sham core level in the ground state, and the screening part is the rest, which is negative where the electrons screen the hole better than at the reference. The final state is the one that an SCF with a closed shell reached, and there are no satellites, widths or intensities. Few atoms lie beside a dilute defect, so a shift doesn't show that its peak could be seen. A small v is a vacancy.", "lab_check": "This method missed its lab check, whose mark was a mean miss of 25%. On 36 shifts of a host's atom with one or two known bonds changed, r²SCAN's mean miss was 0.63 eV, or 56% of the measured shifts' mean size (59% in HSE06 and 52% in PBEsol). Of the 34 that were measured at 0.3 eV or more, it gave 33 the right sign and 1 almost no shift, but it gave the smaller shift of Si–H in silicon the wrong sign. All are lines of O, C, Si, Ge or As, so no metal's line was checked, and none was measured at a lone defect in a bulk crystal. They are of the same bond at a surface, at an interface or in a film, where its strain, screening and charge differ. Our shift was too large in 13 of the 14 where our defect was charged (mostly O–H), and too small in 15 of the 22 where it was neutral. On 6 shifts between two forms of a guest, mostly in heavily doped or implanted samples, r²SCAN's mean miss was 2.55 eV (89%), with every sign right. Most of that miss is from two shifts in SiO₂ between forms of opposite charge, which it made about 2.5 times too large.", "known_error": "In our tests in r²SCAN, a cell about twice as large moved 35 shifts at 16 charged defects by a mean 0.02 eV (1.5% of their mean size) and at most 0.08, and 12 shifts at 6 neutral ones by a mean 0.04 eV (6%) and at most 0.15, at a deep defect in silicon. A cutoff of 600 eV with harder PAW files for the light elements moved 20 shifts by a mean 0.01 eV (0.7%). Like atoms' core levels in the perfect cells differ by up to 0.04 eV, and mostly by under 0.01, so a shift of under 0.1 eV means little. Searching 61 defects again, with three times the random moves, found a lower state at 7 of their 183 stable charges (4%).", "notes": ["In our tests on a few gas molecules, the frozen core of this PAW file for Al put two Al 2p shifts a mean 0.15 eV (12%) off all-electron ΔSCF's in PySCF."], "lines": [{"line": "N 1s", "atom": "N1", "which": "the defect's own N", "neighbours_in_r²SCAN": "1 O at 1.64 Å, 2 Al at 1.87 to 2.21 Å and 4 La at 2.61 to 3.00 Å", "Bader_charge_in_r²SCAN_e": -1.24, "against": "the line of N_O(-1) in the same crystal", "shift_eV": {"r²SCAN": 3.82, "HSE06": 3.99, "PBEsol": 3.55}, "agreement_between_methods": "The three methods agree on the sign. They span 0.44 eV, or 12% of their mean size.", "parts_in_r²SCAN_eV": {"initial_state": 3.68, "screening": 0.14}, "alignment_and_images_included_in_r²SCAN_eV": 0.44, "reference_sites_in_r²SCAN": [{"neighbours": "2 Al at 1.90 Å and 4 La at 2.46 to 2.76 Å", "Bader_charge_e": -2.02}]}, {"line": "O 1s", "atom": "O2", "which": "the O whose bonds the defect changes most, or one of several such, which is on or near a site of its own, 1.6 Å from the nearest part of the defect", "neighbours_in_r²SCAN": "1 N at 1.64 Å, 1 Al at 1.84 Å and 3 La at 2.43 to 3.23 Å", "Bader_charge_in_r²SCAN_e": -1.08, "against": "the line of O in the perfect crystal", "shift_eV": {"r²SCAN": 2.25, "HSE06": 2.31, "PBEsol": 2.16}, "agreement_between_methods": "The three methods agree on the sign. They span 0.15 eV, or 7% of their mean size.", "parts_in_r²SCAN_eV": {"initial_state": 2.7, "screening": -0.45}, "alignment_and_images_included_in_r²SCAN_eV": 0.32, "reference_sites_in_r²SCAN": [{"neighbours": "2 Al at 1.90 Å and 4 La at 2.52 to 2.85 Å", "Bader_charge_e": -1.55}]}, {"line": "Al 2p", "atom": "Al3", "which": "the Al whose bonds the defect changes most, or one of several such, which is on or near a site of its own, 1.9 Å from the nearest part of the defect", "neighbours_in_r²SCAN": "4 O at 1.75 to 1.84 Å and 1 N at 1.87 Å", "Bader_charge_in_r²SCAN_e": 2.46, "against": "the line of Al in the perfect crystal", "shift_eV": {"r²SCAN": -0.03, "HSE06": 0.02, "PBEsol": -0.01}, "agreement_between_methods": "The three methods agree that it's within 0.1 eV of zero. They span 0.05 eV.", "parts_in_r²SCAN_eV": {"initial_state": 0.03, "screening": -0.06}, "alignment_and_images_included_in_r²SCAN_eV": 0.32, "reference_sites_in_r²SCAN": [{"neighbours": "6 O at 1.90 Å", "Bader_charge_e": 2.52}]}], "structure_in_r²SCAN": {"shape": "One N lies 0.47 Å from a 6-fold site of O, with 1 O at 1.64 Å, 2 Al at 1.87 to 2.21 Å and 4 La at 2.61 to 3.00 Å. A 6-fold site of O is empty, 2.31 Å from the N. Of the host's other atoms, these have drawn apart: O–Al from 1.90 to 2.60 Å.", "largest_force_eV_per_Å": 0.04, "triplet_above_the_closed_shell_at_this_structure_and_k_point_eV": 2.77, "nearest_and_most_shifted_atoms": {"columns": "atom, x, y and z (Å from the defect's middle), Bader charge (e), and initial-state shift (eV; Al 2p, La 3d, N 1s and O 1s) from its own site in the perfect crystal, or for one of the defect's own atoms from its reference", "rows": ["N1 -1.153 -0.024 0.082 -1.24 +3.68", "O2 -0.455 0.550 1.445 -1.08 +2.70", "Al3 -0.148 -1.231 1.098 +2.46 +0.03", "Al4 2.728 0.721 -1.273 +2.48 +0.37", "Al5 -2.801 0.742 -1.171 +2.51 +0.43", "O6 1.261 1.466 -2.160 -1.57 +0.62", "O7 2.353 -0.902 -2.110 -1.56 +0.59", "O8 1.370 -1.404 2.005 -1.57 +0.83", "O9 2.633 2.134 -0.066 -1.56 +0.60", "O10 3.725 -0.222 -0.016 -1.56 +0.55", "La11 -0.142 2.367 -0.146 +2.14 -0.05", "O12 0.149 -2.437 -0.148 -1.58 +0.70", "La13 -2.866 0.686 2.119 +2.15 +0.26", "O14 -1.417 1.339 -2.306 -1.55 +0.28", "O15 -2.680 2.271 -0.107 -1.56 +0.31", "La16 -0.130 -0.895 -2.358 +2.15 +0.30", "O17 -1.348 -1.937 2.156 -1.58 +0.67", "O18 4.042 1.296 -2.304 -1.57 +0.59"]}, "references": {"N_O(-1)": "One N lies on a 6-fold site of O, with 2 Al at 1.90 Å and 4 La at 2.46 to 2.76 Å."}, "primitive_cell_Å": ["-2.6844 1.5498 4.3704", "-2.6844 -1.5498 -4.3704", "0.0000 -3.0997 4.3704"], "supercell_matrix": [[-1, 1, -1], [-1, 1, 3], [3, 1, -1]], "nearest_image_Å": 13.1}, "run_times": ["r²SCAN relaxation in VASP, with core levels and a triplet's single point, 2 runs (159 to 160 atoms): 1,467 to 3,965 s each on 16 vCPUs (AMD EPYC).", "r²SCAN relaxation of the perfect cell in VASP, with core levels (160 atoms): 335 s on 16 vCPUs (Intel Xeon).", "r²SCAN single point in VASP, and its Bader charges in critic2, 3 runs (159 to 160 atoms): 338 to 675 s each on 16 vCPUs (AMD EPYC, Intel Xeon).", "r²SCAN single points without a core hole and with each, in VASP, from a semilocal warm-up, 4 runs (159 to 160 atoms): 584 to 2,778 s each on 16 vCPUs (AMD EPYC, Intel Xeon).", "HSE06 single point without a core hole, in VASP, from a semilocal warm-up, 3 runs (159 to 160 atoms): 1,628 to 1,975 s each on 16 vCPUs (AMD EPYC).", "HSE06 single point with a core hole, in VASP, from a semilocal warm-up, 6 runs (159 to 160 atoms): 1,308 to 4,000 s each on 16 vCPUs (AMD EPYC, Intel Xeon).", "PBEsol single points without a core hole and with each, in VASP, from a semilocal warm-up, 4 runs (159 to 160 atoms): 331 to 675 s each on 16 vCPUs (AMD EPYC, Intel Xeon).", "PBEsol single point without a core hole, in VASP, from a semilocal warm-up (160 atoms): 353 s on 16 vCPUs (AMD EPYC)."]}